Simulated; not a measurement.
{"series": "Crystals in I4/mcm with 2+8 Ca and 2+4 X in the primitive cell: Hall coefficients", "what_changes": "the element X, and at times its site or the structure's type", "about": "These values are gathered from the members' own records, and the series may have further members that aren't given here. A pair of members is compared in the methods that have both. The methods disagree on it if two put it in opposite orders, each by more than any stated margin, and it's otherwise too close to tell if one is within that margin. Signs are counted likewise. A percentage is null where the mean size is within the margin. Agreement between methods doesn't show that they're right.", "quantities": [{"quantity": "the mean weak-field Hall coefficient at 295 K, for equal mean free paths, in 1e-10 m³/C", "methods_and_checks": ["Plane-wave PAW DFT, on perfect crystals at zero pressure, some of which may really be disordered, or stable only at another pressure or temperature. The main method is r²SCAN. Every method takes the main one's 0 K lattice. The transport is semiclassical, and the scattering isn't calculated: all states are assumed to have equal paths. The mean is a third of the Hall tensor's trace, and is negative for electrons. Our Hall coefficients missed their lab check, which was fixed beforehand for equal paths. In 15 nonmagnetic compounds at room temperature, two of them silicides and none an aluminide, the main method's differed from the measured ones by a median 59%, with one sign wrong, and 5 of 14 elements' signs were wrong too. For equal times the compounds' differed by 57%, with no sign wrong. With the phonons' own scattering they differed by 39%, with no sign wrong, in the 14 that gave a value. Most of the measurements are of films or were read off figures, and three doubtful ones were left out. Other studies of three of our worst misses, which we looked for only afterwards, differ from those used by up to tenfold and lie nearer to ours, so these figures may overstate our errors up to twofold."], "members": [{"member": "Ca5Si3 (I4/mcm)", "note": "In r²SCAN the search found a spin-polarised state 0.1 meV an atom lower, with next to no net moment on any atom. It wasn't taken, so the values are those of the state without spin. r²SCAN tends to overstate metals' magnetism, so the real crystal may have no such state. In LAK and HSE06 its Fermi surface is small, so a slight shift of its bands or slight doping could change these values greatly. The mean Hall coefficient's sign depends on the scattering: r²SCAN's for equal paths is the opposite of that for equal times, and so may be wrong. In r²SCAN its bands' parts of the mean Hall coefficient for equal paths nearly cancel, so unequal scattering could change even its sign.", "r²SCAN": 2.83, "PBEsol": 8.53, "LAK": -36.8, "HSE06": -7.55}, {"member": "Ca5Ge3 (I4/mcm)", "note": "In r²SCAN the search found a spin-polarised state 0.2 meV an atom lower, with next to no net moment on any atom. It wasn't taken, so the values are those of the state without spin. r²SCAN tends to overstate metals' magnetism, so the real crystal may have no such state. In r²SCAN, LAK, HSE06 and r²SCAN with spin–orbit coupling its Fermi surface is small, so a slight shift of its bands or slight doping could change these values greatly. For a field along at least one axis, the Hall coefficient's sign depends on the scattering. In r²SCAN its bands' parts of the mean Hall coefficient for equal paths nearly cancel, so unequal scattering could change even its sign.", "r²SCAN": -10.5, "PBEsol": 5.34, "LAK": -14.9, "HSE06": -12.5, "r²SCAN with spin–orbit coupling": -14.9}, {"member": "Ca5Ag3 (I4/mcm)", "note": "In HSE06 the program warned of a possible lower state, with a gap or unpaired spins, though true metals can get that warning too. None was searched for.", "r²SCAN": -5.46, "PBEsol": -4.87, "LAK": -4.56, "HSE06": -5.01, "r²SCAN with spin–orbit coupling": -5.16}, {"member": "Ca5Pt3 (I4/mcm)", "note": "In HSE06 the program warned of a possible lower state, with a gap or unpaired spins, though true metals can get that warning too. None was searched for. In r²SCAN its bands' parts of the mean Hall coefficient for equal paths nearly cancel, so unequal scattering could change even its sign.", "r²SCAN": 0.593, "PBEsol": 1.02, "LAK": 1.27, "HSE06": -1.52, "r²SCAN with spin–orbit coupling": 2.42}, {"member": "Ca5Au3 (I4/mcm)", "note": "In HSE06 the program warned of a possible lower state, with a gap or unpaired spins, though true metals can get that warning too. None was searched for. For a field along at least one axis, the Hall coefficient's sign depends on the scattering.", "r²SCAN": -6.12, "PBEsol": -6.5, "LAK": -5.1, "HSE06": -6.17, "r²SCAN with spin–orbit coupling": -4.78}, {"member": "Ca5Hg3 (I4/mcm)", "note": "In HSE06 the program warned of a possible lower state, with a gap or unpaired spins, though true metals can get that warning too. None was searched for. In r²SCAN its bands' parts of the mean Hall coefficient for equal paths nearly cancel, so unequal scattering could change even its sign.", "r²SCAN": -1.97, "PBEsol": -1.49, "LAK": -1.37, "HSE06": -3.12, "r²SCAN with spin–orbit coupling": -3.82}], "agreement": {"margin": 0.05, "all methods": {"on_each_member's_sign": {"agree": 3, "disagree": 3}, "on_each_pair's_order": {"agree": 5, "disagree": 10}}, "PBEsol against r²SCAN": {"on_each_member's_sign": {"agree": 5, "disagree": 1}, "on_each_pair's_order": {"agree": 11, "disagree": 4}, "mean_difference": 3.78, "mean_absolute_difference_as_percent_of_the_mean_size": 85.2, "mean_absolute_difference_in_changes_between_members_as_percent_of_their_mean_size": 107.5}, "LAK against r²SCAN": {"on_each_member's_sign": {"agree": 5, "disagree": 1}, "on_each_pair's_order": {"agree": 10, "disagree": 5}, "mean_difference": -6.81, "mean_absolute_difference_as_percent_of_the_mean_size": 171.9, "mean_absolute_difference_in_changes_between_members_as_percent_of_their_mean_size": 242.8}, "HSE06 against r²SCAN": {"on_each_member's_sign": {"agree": 4, "disagree": 2}, "on_each_pair's_order": {"agree": 11, "disagree": 4}, "mean_difference": -2.54, "mean_absolute_difference_as_percent_of_the_mean_size": 58.8, "mean_absolute_difference_in_changes_between_members_as_percent_of_their_mean_size": 67.8}, "r²SCAN with spin–orbit coupling against r²SCAN": {"on_each_member's_sign": {"agree": 5, "disagree": 0}, "on_each_pair's_order": {"agree": 9, "disagree": 1}, "mean_difference": -0.557, "mean_absolute_difference_as_percent_of_the_mean_size": 39.4, "mean_absolute_difference_in_changes_between_members_as_percent_of_their_mean_size": 59.4}}}, {"quantity": "the mean weak-field Hall coefficient at 295 K, for equal relaxation times, in 1e-10 m³/C", "methods_and_checks": ["Plane-wave PAW DFT, on perfect crystals at zero pressure, some of which may really be disordered, or stable only at another pressure or temperature. The main method is r²SCAN. Every method takes the main one's 0 K lattice. The transport is semiclassical, and the scattering isn't calculated: all states are assumed to have equal times. The mean is a third of the Hall tensor's trace, and is negative for electrons. Our Hall coefficients missed their lab check, which was fixed beforehand for equal paths. In 15 nonmagnetic compounds at room temperature, two of them silicides and none an aluminide, the main method's differed from the measured ones by a median 59%, with one sign wrong, and 5 of 14 elements' signs were wrong too. For equal times the compounds' differed by 57%, with no sign wrong. With the phonons' own scattering they differed by 39%, with no sign wrong, in the 14 that gave a value. Most of the measurements are of films or were read off figures, and three doubtful ones were left out. Other studies of three of our worst misses, which we looked for only afterwards, differ from those used by up to tenfold and lie nearer to ours, so these figures may overstate our errors up to twofold."], "members": [{"member": "Ca5Si3 (I4/mcm)", "note": "In r²SCAN the search found a spin-polarised state 0.1 meV an atom lower, with next to no net moment on any atom. It wasn't taken, so the values are those of the state without spin. r²SCAN tends to overstate metals' magnetism, so the real crystal may have no such state. In LAK and HSE06 its Fermi surface is small, so a slight shift of its bands or slight doping could change these values greatly. The mean Hall coefficient's sign depends on the scattering: r²SCAN's for equal paths is the opposite of that for equal times, and so may be wrong. In r²SCAN its bands' parts of the mean Hall coefficient for equal paths nearly cancel, so unequal scattering could change even its sign.", "r²SCAN": -165.0, "PBEsol": -71.8, "LAK": -309.0, "HSE06": -266.0}, {"member": "Ca5Ge3 (I4/mcm)", "note": "In r²SCAN the search found a spin-polarised state 0.2 meV an atom lower, with next to no net moment on any atom. It wasn't taken, so the values are those of the state without spin. r²SCAN tends to overstate metals' magnetism, so the real crystal may have no such state. In r²SCAN, LAK, HSE06 and r²SCAN with spin–orbit coupling its Fermi surface is small, so a slight shift of its bands or slight doping could change these values greatly. For a field along at least one axis, the Hall coefficient's sign depends on the scattering. In r²SCAN its bands' parts of the mean Hall coefficient for equal paths nearly cancel, so unequal scattering could change even its sign.", "r²SCAN": -215.0, "PBEsol": -80.4, "LAK": -244.0, "HSE06": -319.0, "r²SCAN with spin–orbit coupling": -217.0}, {"member": "Ca5Ag3 (I4/mcm)", "note": "In HSE06 the program warned of a possible lower state, with a gap or unpaired spins, though true metals can get that warning too. None was searched for.", "r²SCAN": -8.89, "PBEsol": -7.42, "LAK": -8.12, "HSE06": -8.08, "r²SCAN with spin–orbit coupling": -8.64}, {"member": "Ca5Pt3 (I4/mcm)", "note": "In HSE06 the program warned of a possible lower state, with a gap or unpaired spins, though true metals can get that warning too. None was searched for. In r²SCAN its bands' parts of the mean Hall coefficient for equal paths nearly cancel, so unequal scattering could change even its sign.", "r²SCAN": 2.7, "PBEsol": 2.85, "LAK": 3.2, "HSE06": 0.439, "r²SCAN with spin–orbit coupling": 7.12}, {"member": "Ca5Au3 (I4/mcm)", "note": "In HSE06 the program warned of a possible lower state, with a gap or unpaired spins, though true metals can get that warning too. None was searched for. For a field along at least one axis, the Hall coefficient's sign depends on the scattering.", "r²SCAN": -8.22, "PBEsol": -7.44, "LAK": -7.49, "HSE06": -8.64, "r²SCAN with spin–orbit coupling": -8.83}, {"member": "Ca5Hg3 (I4/mcm)", "note": "In HSE06 the program warned of a possible lower state, with a gap or unpaired spins, though true metals can get that warning too. None was searched for. In r²SCAN its bands' parts of the mean Hall coefficient for equal paths nearly cancel, so unequal scattering could change even its sign.", "r²SCAN": -1.6, "PBEsol": -0.761, "LAK": -0.93, "HSE06": -2.43, "r²SCAN with spin–orbit coupling": -6.0}], "agreement": {"margin": 0.05, "all methods": {"on_each_member's_sign": {"agree": 6, "disagree": 0}, "on_each_pair's_order": {"agree": 13, "disagree": 2}}, "PBEsol against r²SCAN": {"on_each_member's_sign": {"agree": 6, "disagree": 0}, "on_each_pair's_order": {"agree": 14, "disagree": 0, "too_close_to_tell": 1}, "mean_difference": 38.5, "mean_absolute_difference_as_percent_of_the_mean_size": 57.6, "mean_absolute_difference_in_changes_between_members_as_percent_of_their_mean_size": 60.2}, "LAK against r²SCAN": {"on_each_member's_sign": {"agree": 6, "disagree": 0}, "on_each_pair's_order": {"agree": 14, "disagree": 1}, "mean_difference": -28.4, "mean_absolute_difference_as_percent_of_the_mean_size": 43.8, "mean_absolute_difference_in_changes_between_members_as_percent_of_their_mean_size": 51.5}, "HSE06 against r²SCAN": {"on_each_member's_sign": {"agree": 6, "disagree": 0}, "on_each_pair's_order": {"agree": 14, "disagree": 1}, "mean_difference": -34.6, "mean_absolute_difference_as_percent_of_the_mean_size": 52.1, "mean_absolute_difference_in_changes_between_members_as_percent_of_their_mean_size": 52.4}, "r²SCAN with spin–orbit coupling against r²SCAN": {"on_each_member's_sign": {"agree": 5, "disagree": 0}, "on_each_pair's_order": {"agree": 9, "disagree": 1}, "mean_difference": -0.468, "mean_absolute_difference_as_percent_of_the_mean_size": 4.9, "mean_absolute_difference_in_changes_between_members_as_percent_of_their_mean_size": 4.5}}}, {"quantity": "the transverse magnetoresistance at 295 K, in 10 T and for a path of 10 nm, in %", "methods_and_checks": ["Plane-wave PAW DFT, on perfect crystals at zero pressure, some of which may really be disordered, or stable only at another pressure or temperature. The main method is r²SCAN. Every method takes the main one's 0 K lattice. The transport is semiclassical, and the scattering isn't calculated: all states are assumed to have equal paths. It's a mean over three axes at right angles, and has no lab check."], "members": [{"member": "Ca5Si3 (I4/mcm)", "note": "In r²SCAN the search found a spin-polarised state 0.1 meV an atom lower, with next to no net moment on any atom. It wasn't taken, so the values are those of the state without spin. r²SCAN tends to overstate metals' magnetism, so the real crystal may have no such state. In LAK and HSE06 its Fermi surface is small, so a slight shift of its bands or slight doping could change these values greatly.", "r²SCAN": 2.6, "PBEsol": 2.9, "LAK": 2.7, "HSE06": 2.5}, {"member": "Ca5Ge3 (I4/mcm)", "note": "In r²SCAN the search found a spin-polarised state 0.2 meV an atom lower, with next to no net moment on any atom. It wasn't taken, so the values are those of the state without spin. r²SCAN tends to overstate metals' magnetism, so the real crystal may have no such state. In r²SCAN, LAK, HSE06 and r²SCAN with spin–orbit coupling its Fermi surface is small, so a slight shift of its bands or slight doping could change these values greatly.", "r²SCAN": 2.5, "PBEsol": 2.8, "LAK": 2.4, "HSE06": 2.6, "r²SCAN with spin–orbit coupling": 2.3}, {"member": "Ca5Ag3 (I4/mcm)", "note": "In HSE06 the program warned of a possible lower state, with a gap or unpaired spins, though true metals can get that warning too. None was searched for.", "r²SCAN": 8.0, "PBEsol": 7.7, "LAK": 8.2, "HSE06": 8.7, "r²SCAN with spin–orbit coupling": 7.4}, {"member": "Ca5Pt3 (I4/mcm)", "note": "In HSE06 the program warned of a possible lower state, with a gap or unpaired spins, though true metals can get that warning too. None was searched for.", "r²SCAN": 2.9, "PBEsol": 2.9, "LAK": 2.9, "HSE06": 2.9, "r²SCAN with spin–orbit coupling": 2.1}, {"member": "Ca5Au3 (I4/mcm)", "note": "In HSE06 the program warned of a possible lower state, with a gap or unpaired spins, though true metals can get that warning too. None was searched for.", "r²SCAN": 6.4, "PBEsol": 6.4, "LAK": 6.7, "HSE06": 6.9, "r²SCAN with spin–orbit coupling": 4.3}, {"member": "Ca5Hg3 (I4/mcm)", "note": "In HSE06 the program warned of a possible lower state, with a gap or unpaired spins, though true metals can get that warning too. None was searched for.", "r²SCAN": 7.8, "PBEsol": 8.3, "LAK": 8.1, "HSE06": 7.9, "r²SCAN with spin–orbit coupling": 4.5}], "agreement": {"margin": 0.01, "all methods": {"on_each_member's_sign": {"agree": 6, "disagree": 0}, "on_each_pair's_order": {"agree": 11, "disagree": 3, "too_close_to_tell": 1}}, "PBEsol against r²SCAN": {"on_each_member's_sign": {"agree": 6, "disagree": 0}, "on_each_pair's_order": {"agree": 13, "disagree": 1, "too_close_to_tell": 1}, "mean_difference": 0.133, "mean_absolute_difference_as_percent_of_the_mean_size": 4.6, "mean_absolute_difference_in_changes_between_members_as_percent_of_their_mean_size": 11.2}, "LAK against r²SCAN": {"on_each_member's_sign": {"agree": 6, "disagree": 0}, "on_each_pair's_order": {"agree": 15, "disagree": 0}, "mean_difference": 0.133, "mean_absolute_difference_as_percent_of_the_mean_size": 3.3, "mean_absolute_difference_in_changes_between_members_as_percent_of_their_mean_size": 6.4}, "HSE06 against r²SCAN": {"on_each_member's_sign": {"agree": 6, "disagree": 0}, "on_each_pair's_order": {"agree": 14, "disagree": 1}, "mean_difference": 0.217, "mean_absolute_difference_as_percent_of_the_mean_size": 5.0, "mean_absolute_difference_in_changes_between_members_as_percent_of_their_mean_size": 11.8}, "r²SCAN with spin–orbit coupling against r²SCAN": {"on_each_member's_sign": {"agree": 5, "disagree": 0}, "on_each_pair's_order": {"agree": 9, "disagree": 1}, "mean_difference": -1.4, "mean_absolute_difference_as_percent_of_the_mean_size": 25.4, "mean_absolute_difference_in_changes_between_members_as_percent_of_their_mean_size": 48.4}}}]}